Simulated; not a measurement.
{"formula": "Lu", "space_group": "P6_3/mmc", "property": "the elastic constants, and the bulk, shear and Young's moduli", "method": {"name": "small strains, starting from the crystal as relaxed in vdW-DF-cx", "program": "VASP 6.6.1", "run_in": "vdW-DF-cx", "as_run": ["VASP strained the relaxed crystal, in vdW-DF-cx."], "in_general": "The cell is strained slightly along each independent direction, its atoms are relaxed, and the elastic constants are read from the stresses, in the ground state's own method and magnetic order. The moduli are Hill's means for a dense polycrystal at 0 K. They say how a perfect crystal gives at first, and nothing of when it yields or breaks. Our DFT code, VASP or ABINIT gives the forces and stresses, and our own scripts fit the constants to them. Outside our DFT code they also relax the atoms, and they correct VASP's stress for its cutoff."}, "notes": ["VASP strained the relaxed crystal, in vdW-DF-cx."], "values": {"bulk_modulus_in_GPa": 50, "shear_modulus_in_GPa": 35, "Young's_modulus_in_GPa": 86}, "structure": {"cell": {"a": 3.448, "c": 5.352}, "sites": [["Lu", "2c", "1/3", "2/3", 0.25]], "relaxed_in": "vdW-DF-cx", "starting_structure": "a measured one from the Crystallography Open Database"}, "notes_on_the_results": {"notes": ["Elastic constants in GPa (atoms relaxed under strains of about 2%, x along a and y in the plane of a and b): C₁₁ = 99.0, C₁₂ = 29.3, C₁₃ = 23.6, C₃₃ = 103, C₄₄ = 34.0.", "A polycrystal, by Hill's mean: bulk modulus 50.4 GPa, shear modulus 35.5 GPa, Young's modulus 86.1 GPa, Poisson's ratio 0.22."]}, "run_times": {"this_calculation": ["The learned potential PET-OMat, finite-difference Hessian to precondition DFT's relaxation, 4 runs (2 atoms): 1 to 15 s each on 4 vCPUs (Intel Xeon), summing to 31 s.", "VASP, vdW-DF-cx relaxation in a fixed cell for the elastic constants, 4 runs (2 atoms, 8,640 k-points): from 1.8 min (1 step) to 19 min (2 steps) on 16 vCPUs (AMD EPYC), summing to 36 min.", "Together these used 9.6 vCPU-hours."]}}